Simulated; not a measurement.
{"formula": "InAl2F9", "space_group": "P321", "property": "effective masses", "method": {"name": "r²SCAN without spin–orbit coupling or phonons, as the bare bands' conductivity masses, averaged over each edge's carriers at 300 K", "program": "The DFT code and BoltzTraP2 26.3.1", "known_error": "We have no test on bands as narrow as its holes', whose masses depend strongly on the functional, and whose real carriers often hop as small polarons, while in our tests the electrons' masses of 12 semiconductors were 8% off HSE06's."}, "notes": ["A carrier's mass is the harmonic mean over directions.", "The distance to the next band is the least at one k-point, among the states within 0.1 eV of the edge.", "Coordinates of k are in the reciprocal axes of the conventional cell.", "The remaining notes are on the crystal's structure and ground state.", "The gap of a halide in r²SCAN is typically 25 to 35% too narrow, by our tests."], "structure": {"cell": {"a": 5, "c": 6.775}, "sites": [["In", "1a", 0, 0, 0], ["Al", "2d", "1/3", "2/3", 0.351], ["F", "3f", 0.5864, 0, 0.5], ["F", "6g", 0.0761, 0.352, 0.1933]], "relaxed_in": "r²SCAN", "starting_structure": "a calculated one, made by putting other elements into a structure from the Materials Project or the Crystallography Open Database and relaxing it with the learned potential PET-OMat"}, "values": {"electron_mass_mₑ": 0.75, "electron_masses_by_direction_mₑ": {"in the ab plane": 0.73, "along c": 0.81}, "electron_density_of_states_mass_mₑ": 0.73, "effective_density_of_conduction_states_at_300_K_per_cm3": 1.6e+19, "conduction_bottom_at": "Γ", "distance_to_the_next_conduction_band_eV": 4.26, "hole_mass_mₑ": 6.2, "hole_masses_by_direction_mₑ": {"in the ab plane": 7.4, "along c": 4.7}, "hole_density_of_states_mass_mₑ": 9.3, "effective_density_of_valence_states_at_300_K_per_cm3": 7.1e+20, "valence_top_at": "near k = (0, 0, 0.44)", "distance_to_the_next_valence_band_eV": 0.0}, "ground_state": {"method": "r²SCAN", "program": "dft", "energy_above_hull_meV_per_atom": 28, "magnetic_order": "none"}, "run_times": {"this_property": ["r²SCAN single point with band energies, 3 runs (12 atoms, 100 k-points): from 8 s (bands at 1 k-point) to 13 s (bands at 57 k-points) on 4 vCPUs (AMD EPYC), summing to 33 s.", "r²SCAN single point with band energies, 3 runs (12 atoms, 100 k-points): from 7 s (bands at 170 k-points) to 12 s (bands at 320 k-points) on 16 vCPUs (AMD EPYC), summing to 28 s.", "BoltzTraP2, band interpolation and Boltzmann transport (12 atoms, 7 bands, 237 irreducible k-points): 10 s on 4 vCPUs (Intel Xeon).", "Together these used 10 vCPU-minutes."]}}